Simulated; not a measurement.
{"material": "amorphous Y₀.₆B₀.₄O₁.₂₉N₀.₁₄ on 4H-SiC", "family": "amorphous insulators on GaN and silicon carbide", "design": {"channel": "4H-SiC", "host": "Y", "guest": "B", "share": 0.4, "nitrogen": 0.1}, "what": "one periodic stack of amorphous Y₀.₆B₀.₄O₁.₂₉N₀.₁₄ and 4H-SiC(0001), with two interfaces", "formula": "Y26B17C120H24N7O66Si120", "method": "Quenched from the melt with the learned potential PET-MAD, and partly relaxed in r²SCAN with the channel's inner planes held. The barriers use this stack's line-up, HSE06 edges for the channel, and dielectric-dependent PBE0 edges for the vibrating glass. The channel is two mirrored halves, whose backs are capped with hydrogen and face each other across a gap.", "check_against_measurements": {"summary": "Barriers for holes were compared with 18 photoemission values from three groups, mostly of simple oxides on GaN. A change of insulator within one group's values was 0.63 eV off, against 1.03 eV for predicting no change, but among the metal oxides alone it was hardly better than predicting no change. Barriers for electrons failed the same check (1.6 eV off, no better than no change), and oxynitrides, the interface's own dipole and the other properties are unchecked.", "properties": {"barrier for holes": {"bar": "missed, with an error in a change of 0.63 eV, where 0.5 was allowed and predicting no change gives 1.03", "least_change_taken_as_resolved": "0.65 eV"}}, "failed": {"barrier for electrons": "an error in a change of 1.63 eV, against a bar of 0.50 and 1.60 for predicting no change"}}, "known_limit": "Against 12 measured cases on GaN and SiC, ten of this method's conduction edges were within about 0.8 eV, as often high as low. MgO's was about 3 eV too low, and that of an oxide of Al and Ti 1.5 eV too high. So a change in the barrier for electrons between insulators was no better than predicting none.", "caveats": ["By our own rule, a cell is partly crystallised if its cations' strongest Bragg peak is over half a perfect crystal's. Glassy ones have 0.15 to 0.4 of it, and some lie between.", "The hybrid's gaps of these glasses can miss those of real films by about 2 eV either way. Silica's is 9.9 eV against a measured 8.9 (Afanas'ev and Stesmans, 2000), and MgO's barriers on GaN are 2.3 eV for holes and 0.1 for electrons, against a measured 1.2 and 2.8 (Supardan and colleagues, 2019)."], "quench_ps": 14.1, "partly_crystallised": false, "strongest_bragg_peak_of_the_cations": 0.21, "barriers_ev": {"electrons": 0.42, "holes": 2.448}, "r2scan_gap_at_one_k_point_ev": 2.572, "largest_force_left_ev_angstrom": 0.078, "structure_from_learned_potential": {"lattice_angstrom": [[9.228, 5.328, 0.0], [-9.228, 5.328, 0.0], [0.0, 0.0, 44.977]], "sites_fractional": [["Si", 0.0048, 0.5015, 0.6105], ["Si", 0.1681, 0.8339, 0.6118], ["Si", 0.9981, 0.0021, 0.6076], ["Si", 0.1747, 0.3429, 0.6076], ["Si", 0.3365, 0.6693, 0.6056], ["Si", 0.3327, 0.1668, 0.6102], ["Si", 0.4994, 0.5063, 0.6074], ["Si", 0.668, 0.8356, 0.61], ["Si", 0.5075, 0.0069, 0.611], ["Si", 0.6693, 0.3373, 0.6106], ["Si", 0.8349, 0.6697, 0.6107], ["Si", 0.8419, 0.1692, 0.6103], ["C", 0.1679, 0.6697, 0.5955], ["C", 0.3359, 0.0011, 0.597], ["C", 0.168, 0.17, 0.5956], ["C", 0.3365, 0.5043, 0.5922], ["C", 0.5033, 0.8391, 0.5953], ["C", 0.5005, 0.336, 0.5964], ["C", 0.6694, 0.6693, 0.5955], ["C", 0.8331, 0.0011, 0.5946], ["C", 0.6733, 0.1717, 0.5967], ["C", 0.8369, 0.5031, 0.5966], ["C", 0.0029, 0.836, 0.5964], ["C", 0.0045, 0.3368, 0.5954], ["Si", 0.1662, 0.6673, 0.5534], ["Si", 0.3336, 0.9997, 0.5542], ["Si", 0.1669, 0.1672, 0.5533], ["Si", 0.3337, 0.5004, 0.5517], ["Si", 0.501, 0.8351, 0.5533], ["Si", 0.5001, 0.3335, 0.5537], ["Si", 0.6674, 0.6672, 0.5534], ["Si", 0.8328, 0.0001, 0.5531], ["Si", 0.6679, 0.1675, 0.5541], ["Si", 0.8338, 0.5004, 0.5541], ["Si", 0.0006, 0.8334, 0.5538], ["Si", 0.0004, 0.3339, 0.5534], ["C", 0.1667, 0.5, 0.5394], ["C", 0.3333, 0.8333, 0.5394], ["C", 0.1667, 1.0, 0.5394], ["C", 0.3333, 0.3333, 0.5394], ["C", 0.5, 0.6667, 0.5394], ["C", 0.5, 0.1667, 0.5394], ["C", 0.6667, 0.5, 0.5394], ["C", 0.8333, 0.8333, 0.5394], ["C", 0.6667, 1.0, 0.5394], ["C", 0.8333, 0.3333, 0.5394], ["C", 0.0, 0.6667, 0.5394], ["C", 0.0, 0.1667, 0.5394], ["Si", 0.1667, 0.5, 0.4973], ["Si", 0.3333, 0.8333, 0.4973], ["Si", 0.1667, 1.0, 0.4973], ["Si", 0.3333, 0.3333, 0.4973], ["Si", 0.5, 0.6667, 0.4973], ["Si", 0.5, 0.1667, 0.4973], ["Si", 0.6667, 0.5, 0.4973], ["Si", 0.8333, 0.8333, 0.4973], ["Si", 0.6667, 1.0, 0.4973], ["Si", 0.8333, 0.3333, 0.4973], ["Si", 0.0, 0.6667, 0.4973], ["Si", 0.0, 0.1667, 0.4973], ["C", 0.1667, 0.6667, 0.4833], ["C", 0.3333, 0.0, 0.4833], ["C", 0.1667, 0.1667, 0.4833], ["C", 0.3333, 0.5, 0.4833], ["C", 0.5, 0.8333, 0.4833], ["C", 0.5, 0.3333, 0.4833], ["C", 0.6667, 0.6667, 0.4833], ["C", 0.8333, 0.0, 0.4833], ["C", 0.6667, 0.1667, 0.4833], ["C", 0.8333, 0.5, 0.4833], ["C", 0.0, 0.8333, 0.4833], ["C", 0.0, 0.3333, 0.4833], ["Si", 0.1667, 0.6667, 0.4413], ["Si", 0.3333, 0.0, 0.4413], ["Si", 0.1667, 0.1667, 0.4413], ["Si", 0.3333, 0.5, 0.4413], ["Si", 0.5, 0.8333, 0.4413], ["Si", 0.5, 0.3333, 0.4413], ["Si", 0.6667, 0.6667, 0.4413], ["Si", 0.8333, 0.0, 0.4413], ["Si", 0.6667, 0.1667, 0.4413], ["Si", 0.8333, 0.5, 0.4413], ["Si", 0.0, 0.8333, 0.4413], ["Si", 0.0, 0.3333, 0.4413], ["C", 1.0, 0.5, 0.4275], ["C", 0.1667, 0.8333, 0.4275], ["C", 0.0, 0.0, 0.4275], ["C", 0.1667, 0.3333, 0.4275], ["C", 0.3333, 0.6667, 0.4275], ["C", 0.3333, 0.1667, 0.4275], ["C", 0.5, 0.5, 0.4275], ["C", 0.6667, 0.8333, 0.4275], ["C", 0.5, 1.0, 0.4275], ["C", 0.6667, 0.3333, 0.4275], ["C", 0.8333, 0.6667, 0.4275], ["C", 0.8333, 0.1667, 0.4275], ["Si", 1.0, 0.5, 0.3854], ["Si", 0.1667, 0.8333, 0.3854], ["Si", 0.0, 0.0, 0.3854], ["Si", 0.1667, 0.3333, 0.3854], ["Si", 0.3333, 0.6667, 0.3854], ["Si", 0.3333, 0.1667, 0.3854], ["Si", 0.5, 0.5, 0.3854], ["Si", 0.6667, 0.8333, 0.3854], ["Si", 0.5, 1.0, 0.3854], ["Si", 0.6667, 0.3333, 0.3854], ["Si", 0.8333, 0.6667, 0.3854], ["Si", 0.8333, 0.1667, 0.3854], ["C", 0.1667, 0.6667, 0.3713], ["C", 0.3333, 0.0, 0.3713], ["C", 0.1667, 0.1667, 0.3713], ["C", 0.3333, 0.5, 0.3713], ["C", 0.5, 0.8333, 0.3713], ["C", 0.5, 0.3333, 0.3713], ["C", 0.6667, 0.6667, 0.3713], ["C", 0.8333, 0.0, 0.3713], ["C", 0.6667, 0.1667, 0.3713], ["C", 0.8333, 0.5, 0.3713], ["C", 0.0, 0.8333, 0.3713], ["C", 0.0, 0.3333, 0.3713], ["H", 0.1667, 0.6667, 0.3476], ["H", 0.3333, 0.0, 0.3476], ["H", 0.1667, 0.1667, 0.3476], ["H", 0.3333, 0.5, 0.3476], ["H", 0.5, 0.8333, 0.3476], ["H", 0.5, 0.3333, 0.3476], ["H", 0.6667, 0.6667, 0.3476], ["H", 0.8333, 0.0, 0.3476], ["H", 0.6667, 0.1667, 0.3476], ["H", 0.8333, 0.5, 0.3476], ["H", 0.0, 0.8333, 0.3476], ["H", 0.0, 0.3333, 0.3476], ["Si", 0.9936, 0.5058, 0.9995], ["Si", 0.1635, 0.831, 0.002], ["Si", 0.9963, 0.0007, 0.9995], ["Si", 0.1656, 0.331, 0.9983], ["Si", 0.3323, 0.6627, 0.9986], ["Si", 0.3306, 0.162, 0.9984], ["Si", 0.504, 0.4989, 0.9986], ["Si", 0.665, 0.8314, 0.999], ["Si", 0.4941, 0.9932, 0.9993], ["Si", 0.662, 0.3312, 0.0004], ["Si", 0.8347, 0.6698, 0.0023], ["Si", 0.8258, 0.1666, 0.998], ["C", 0.1667, 0.6653, 0.014], ["C", 0.3307, 0.9972, 0.0139], ["C", 0.1648, 0.1651, 0.013], ["C", 0.3341, 0.4977, 0.0127], ["C", 0.4979, 0.8292, 0.0132], ["C", 0.4958, 0.3302, 0.0133], ["C", 0.6664, 0.6672, 0.0139], ["C", 0.83, 0.0011, 0.0128], ["C", 0.6613, 0.1638, 0.0135], ["C", 0.8275, 0.4989, 0.0149], ["C", 0.9996, 0.8364, 0.0151], ["C", 0.9965, 0.3348, 0.0116], ["Si", 0.1672, 0.6662, 0.056], ["Si", 0.3331, 0.9997, 0.0559], ["Si", 0.1666, 0.1666, 0.0554], ["Si", 0.3336, 0.4995, 0.0552], ["Si", 0.4995, 0.8324, 0.0555], ["Si", 0.4989, 0.3328, 0.0556], ["Si", 0.6663, 0.6668, 0.0559], ["Si", 0.8327, 0.0004, 0.0554], ["Si", 0.6659, 0.1661, 0.0556], ["Si", 0.8322, 0.4994, 0.0564], ["Si", 0.0001, 0.8345, 0.0566], ["Si", 0.9993, 0.3336, 0.0549], ["C", 0.1667, 0.5, 0.0699], ["C", 0.3333, 0.8333, 0.0699], ["C", 0.1667, 1.0, 0.0699], ["C", 0.3333, 0.3333, 0.0699], ["C", 0.5, 0.6667, 0.0699], ["C", 0.5, 0.1667, 0.0699], ["C", 0.6667, 0.5, 0.0699], ["C", 0.8333, 0.8333, 0.0699], ["C", 0.6667, 1.0, 0.0699], ["C", 0.8333, 0.3333, 0.0699], ["C", 0.0, 0.6667, 0.0699], ["C", 0.0, 0.1667, 0.0699], ["Si", 0.1667, 0.5, 0.112], ["Si", 0.3333, 0.8333, 0.112], ["Si", 0.1667, 1.0, 0.112], ["Si", 0.3333, 0.3333, 0.112], ["Si", 0.5, 0.6667, 0.112], ["Si", 0.5, 0.1667, 0.112], ["Si", 0.6667, 0.5, 0.112], ["Si", 0.8333, 0.8333, 0.112], ["Si", 0.6667, 1.0, 0.112], ["Si", 0.8333, 0.3333, 0.112], ["Si", 0.0, 0.6667, 0.112], ["Si", 0.0, 0.1667, 0.112], ["C", 0.1667, 0.6667, 0.126], ["C", 0.3333, 0.0, 0.126], ["C", 0.1667, 0.1667, 0.126], ["C", 0.3333, 0.5, 0.126], ["C", 0.5, 0.8333, 0.126], ["C", 0.5, 0.3333, 0.126], ["C", 0.6667, 0.6667, 0.126], ["C", 0.8333, 0.0, 0.126], ["C", 0.6667, 0.1667, 0.126], ["C", 0.8333, 0.5, 0.126], ["C", 0.0, 0.8333, 0.126], ["C", 0.0, 0.3333, 0.126], ["Si", 0.1667, 0.6667, 0.168], ["Si", 0.3333, 0.0, 0.168], ["Si", 0.1667, 0.1667, 0.168], ["Si", 0.3333, 0.5, 0.168], ["Si", 0.5, 0.8333, 0.168], ["Si", 0.5, 0.3333, 0.168], ["Si", 0.6667, 0.6667, 0.168], ["Si", 0.8333, 0.0, 0.168], ["Si", 0.6667, 0.1667, 0.168], ["Si", 0.8333, 0.5, 0.168], ["Si", 0.0, 0.8333, 0.168], ["Si", 0.0, 0.3333, 0.168], ["C", 1.0, 0.5, 0.1818], ["C", 0.1667, 0.8333, 0.1818], ["C", 0.0, 0.0, 0.1818], ["C", 0.1667, 0.3333, 0.1818], ["C", 0.3333, 0.6667, 0.1818], ["C", 0.3333, 0.1667, 0.1818], ["C", 0.5, 0.5, 0.1818], ["C", 0.6667, 0.8333, 0.1818], ["C", 0.5, 1.0, 0.1818], ["C", 0.6667, 0.3333, 0.1818], ["C", 0.8333, 0.6667, 0.1818], ["C", 0.8333, 0.1667, 0.1818], ["Si", 1.0, 0.5, 0.2239], ["Si", 0.1667, 0.8333, 0.2239], ["Si", 0.0, 0.0, 0.2239], ["Si", 0.1667, 0.3333, 0.2239], ["Si", 0.3333, 0.6667, 0.2239], ["Si", 0.3333, 0.1667, 0.2239], ["Si", 0.5, 0.5, 0.2239], ["Si", 0.6667, 0.8333, 0.2239], ["Si", 0.5, 1.0, 0.2239], ["Si", 0.6667, 0.3333, 0.2239], ["Si", 0.8333, 0.6667, 0.2239], ["Si", 0.8333, 0.1667, 0.2239], ["C", 0.1667, 0.6667, 0.2379], ["C", 0.3333, 0.0, 0.2379], ["C", 0.1667, 0.1667, 0.2379], ["C", 0.3333, 0.5, 0.2379], ["C", 0.5, 0.8333, 0.2379], ["C", 0.5, 0.3333, 0.2379], ["C", 0.6667, 0.6667, 0.2379], ["C", 0.8333, 0.0, 0.2379], ["C", 0.6667, 0.1667, 0.2379], ["C", 0.8333, 0.5, 0.2379], ["C", 0.0, 0.8333, 0.2379], ["C", 0.0, 0.3333, 0.2379], ["H", 0.1667, 0.6667, 0.2617], ["H", 0.3333, 0.0, 0.2617], ["H", 0.1667, 0.1667, 0.2617], ["H", 0.3333, 0.5, 0.2617], ["H", 0.5, 0.8333, 0.2617], ["H", 0.5, 0.3333, 0.2617], ["H", 0.6667, 0.6667, 0.2617], ["H", 0.8333, 0.0, 0.2617], ["H", 0.6667, 0.1667, 0.2617], ["H", 0.8333, 0.5, 0.2617], ["H", 0.0, 0.8333, 0.2617], ["H", 0.0, 0.3333, 0.2617], ["B", 0.5731, 0.841, 0.8738], ["Y", 0.7329, 0.7636, 0.6848], ["O", 0.6658, 0.8256, 0.9621], ["Y", 0.5522, 0.1177, 0.7633], ["O", 0.1616, 0.4102, 0.7358], ["Y", 0.6271, 0.1549, 0.8514], ["O", 0.6591, 0.5489, 0.6987], ["O", 0.9139, 0.9034, 0.8053], ["Y", 0.4647, 0.7853, 0.8152], ["Y", 0.9587, 0.8272, 0.7553], ["O", 0.2007, 0.3102, 0.8008], ["N", 0.8704, 0.1697, 0.6483], ["O", 0.8806, 0.1687, 0.7629], ["O", 0.0276, 0.0668, 0.7551], ["O", 0.6202, 0.8461, 0.9026], ["O", 0.3323, 0.5301, 0.6859], ["B", 0.0058, 0.4353, 0.8423], ["O", 0.9903, 0.1192, 0.6888], ["O", 0.5705, 0.0321, 0.8062], ["O", 0.7489, 0.1373, 0.8968], ["B", 0.2274, 0.5629, 0.8756], ["O", 0.3008, 0.95, 0.7039], ["O", 0.5017, 0.1714, 0.8898], ["O", 0.6027, 0.7676, 0.8519], ["Y", 0.1525, 0.9891, 0.9346], ["O", 0.2703, 0.6991, 0.779], ["O", 0.135, 0.8133, 0.965], ["O", 0.784, 0.6632, 0.8274], ["O", 0.4745, 0.5136, 0.7538], ["N", 0.2733, 0.9368, 0.885], ["Y", 0.9631, 0.4054, 0.7506], ["O", 0.6485, 0.0615, 0.7234], ["Y", 0.8157, 0.0007, 0.9319], ["Y", 0.5029, 0.6491, 0.9312], ["B", 0.657, 0.937, 0.7221], ["N", 0.9879, 0.5403, 0.9621], ["N", 0.4887, 0.9096, 0.8645], ["O", 0.6316, 0.3592, 0.8369], ["O", 0.2041, 0.7021, 0.7122], ["O", 0.9645, 0.8141, 0.7053], ["B", 0.306, 0.3977, 0.8219], ["O", 0.8041, 0.1577, 0.9612], ["O", 0.1629, 0.8245, 0.6487], ["O", 0.9884, 0.0103, 0.6448], ["O", 0.1281, 0.4453, 0.8564], ["Y", 0.5639, 0.523, 0.8538], ["O", 0.324, 0.1421, 0.9624], ["B", 0.231, 0.8394, 0.724], ["O", 0.6104, 0.5561, 0.9006], ["Y", 0.2653, 0.2715, 0.7519], ["O", 0.862, 0.683, 0.9657], ["O", 0.4021, 0.5414, 0.8184], ["O", 0.2893, 0.5167, 0.8974], ["O", 0.838, 0.6754, 0.6471], ["Y", 0.5986, 0.1509, 0.9337], ["O", 0.5199, 0.0136, 0.6477], ["O", 0.9129, 0.4049, 0.7039], ["Y", 0.6248, 0.4278, 0.7401], ["Y", 0.9699, 0.6295, 0.6783], ["Y", 0.1675, 0.2702, 0.8844], ["O", 0.9905, 0.103, 0.8542], ["O", 0.2819, 0.2376, 0.7047], ["Y", 0.3659, 0.6351, 0.7373], ["Y", 0.1285, 0.4812, 0.9389], ["O", 0.4408, 0.2369, 0.763], ["O", 0.7452, 0.3482, 0.7679], ["N", 0.1899, 0.8538, 0.7537], ["O", 0.9889, 0.999, 0.9625], ["O", 0.7261, 0.6454, 0.7657], ["O", 0.6604, 0.335, 0.647], ["O", 0.6669, 0.8329, 0.6457], ["O", 0.8126, 0.3792, 0.9059], ["B", 0.3444, 0.8539, 0.8762], ["O", 0.9936, 0.3014, 0.9069], ["B", 0.5925, 0.6404, 0.7666], ["Y", 0.8086, 0.4849, 0.8091], ["O", 0.5777, 0.2632, 0.7069], ["B", 0.0012, 0.682, 0.9542], ["B", 0.9001, 0.067, 0.7483], ["O", 0.9853, 0.0011, 0.9007], ["Y", 0.0945, 0.3626, 0.6866], ["N", 0.2431, 0.699, 0.8734], ["B", 0.967, 0.987, 0.8708], ["Y", 0.4813, 0.3492, 0.6762], ["Y", 0.0506, 0.731, 0.8764], ["B", 0.8709, 0.8088, 0.8283], ["O", 0.9355, 0.8566, 0.8573], ["O", 0.9124, 0.3144, 0.8259], ["O", 0.0127, 0.6207, 0.7747], ["Y", 0.7377, 0.5115, 0.9321], ["O", 0.9889, 0.7041, 0.9219], ["O", 0.9777, 0.5468, 0.8441], ["O", 0.1642, 0.3314, 0.962], ["O", 0.5648, 0.7469, 0.7743], ["O", 0.3415, 0.651, 0.6421], ["Y", 0.3913, 0.8263, 0.6763], ["B", 0.1613, 0.7256, 0.7706], ["Y", 0.705, 0.2048, 0.6805], ["O", 0.0151, 0.5024, 0.6468], ["O", 0.6574, 0.33, 0.9636], ["B", 0.8561, 0.2794, 0.903], ["O", 0.4859, 0.983, 0.9633], ["N", 0.5533, 0.8082, 0.7083], ["Y", 0.9776, 0.145, 0.807], ["O", 0.2774, 0.1582, 0.899], ["O", 0.4738, 0.5161, 0.6441], ["O", 0.3227, 0.1632, 0.6464], ["O", 0.5334, 0.5112, 0.9624], ["O", 0.2107, 0.3812, 0.6436], ["B", 0.9398, 0.0974, 0.6601], ["Y", 0.1589, 0.0284, 0.6824], ["B", 0.346, 0.5254, 0.6551], ["O", 0.3233, 0.336, 0.8475], ["O", 0.7938, 0.9496, 0.7325], ["O", 0.3318, 0.6501, 0.9616], ["B", 0.3533, 0.0921, 0.8896]]}, "structure_after_r2scan": {"lattice_angstrom": [[9.228, 5.328, 0.0], [-9.228, 5.328, 0.0], [0.0, 0.0, 44.977]], "sites_fractional": [["Si", 0.0046, 0.5014, 0.6112], ["Si", 0.1699, 0.8346, 0.6116], ["Si", 0.9983, 0.001, 0.6076], ["Si", 0.1744, 0.3407, 0.6073], ["Si", 0.3359, 0.6664, 0.6061], ["Si", 0.3329, 0.1652, 0.6099], ["Si", 0.5003, 0.5052, 0.6076], ["Si", 0.6686, 0.835, 0.61], ["Si", 0.506, 0.0046, 0.6109], ["Si", 0.671, 0.3364, 0.611], ["Si", 0.8343, 0.6696, 0.61], ["Si", 0.8431, 0.1687, 0.6106], ["C", 0.1683, 0.6685, 0.596], ["C", 0.3367, 0.0009, 0.5965], ["C", 0.168, 0.1686, 0.5956], ["C", 0.337, 0.5027, 0.5924], ["C", 0.5025, 0.8369, 0.5957], ["C", 0.5018, 0.3353, 0.5968], ["C", 0.6687, 0.6687, 0.5953], ["C", 0.8335, 0.0006, 0.5947], ["C", 0.6732, 0.1703, 0.5971], ["C", 0.837, 0.5026, 0.5968], ["C", 0.0033, 0.8356, 0.5963], ["C", 0.0047, 0.3369, 0.5956], ["Si", 0.1663, 0.667, 0.5536], ["Si", 0.3338, 0.9996, 0.554], ["Si", 0.1668, 0.1669, 0.5533], ["Si", 0.3339, 0.5003, 0.5518], ["Si", 0.5007, 0.8346, 0.5535], ["Si", 0.5005, 0.3335, 0.5539], ["Si", 0.6671, 0.667, 0.5534], ["Si", 0.8328, 1.0, 0.5532], ["Si", 0.668, 0.1672, 0.5542], ["Si", 0.834, 0.5002, 0.5541], ["Si", 0.0007, 0.8335, 0.5538], ["Si", 0.0004, 0.334, 0.5535], ["C", 0.1667, 0.5, 0.5394], ["C", 0.3333, 0.8333, 0.5394], ["C", 0.1667, 1.0, 0.5394], ["C", 0.3333, 0.3333, 0.5394], ["C", 0.5, 0.6667, 0.5394], ["C", 0.5, 0.1667, 0.5394], ["C", 0.6667, 0.5, 0.5394], ["C", 0.8333, 0.8333, 0.5394], ["C", 0.6667, 1.0, 0.5394], ["C", 0.8333, 0.3333, 0.5394], ["C", 0.0, 0.6667, 0.5394], ["C", 0.0, 0.1667, 0.5394], ["Si", 0.1667, 0.5, 0.4973], ["Si", 0.3333, 0.8333, 0.4973], ["Si", 0.1667, 1.0, 0.4973], ["Si", 0.3333, 0.3333, 0.4973], ["Si", 0.5, 0.6667, 0.4973], ["Si", 0.5, 0.1667, 0.4973], ["Si", 0.6667, 0.5, 0.4973], ["Si", 0.8333, 0.8333, 0.4973], ["Si", 0.6667, 1.0, 0.4973], ["Si", 0.8333, 0.3333, 0.4973], ["Si", 0.0, 0.6667, 0.4973], ["Si", 0.0, 0.1667, 0.4973], ["C", 0.1667, 0.6667, 0.4833], ["C", 0.3333, 0.0, 0.4833], ["C", 0.1667, 0.1667, 0.4833], ["C", 0.3333, 0.5, 0.4833], ["C", 0.5, 0.8333, 0.4833], ["C", 0.5, 0.3333, 0.4833], ["C", 0.6667, 0.6667, 0.4833], ["C", 0.8333, 0.0, 0.4833], ["C", 0.6667, 0.1667, 0.4833], ["C", 0.8333, 0.5, 0.4833], ["C", 0.0, 0.8333, 0.4833], ["C", 0.0, 0.3333, 0.4833], ["Si", 0.1667, 0.6667, 0.4413], ["Si", 0.3333, 0.0, 0.4413], ["Si", 0.1667, 0.1667, 0.4413], ["Si", 0.3333, 0.5, 0.4413], ["Si", 0.5, 0.8333, 0.4413], ["Si", 0.5, 0.3333, 0.4413], ["Si", 0.6667, 0.6667, 0.4413], ["Si", 0.8333, 0.0, 0.4413], ["Si", 0.6667, 0.1667, 0.4413], ["Si", 0.8333, 0.5, 0.4413], ["Si", 0.0, 0.8333, 0.4413], ["Si", 0.0, 0.3333, 0.4413], ["C", 1.0, 0.5, 0.4275], ["C", 0.1667, 0.8333, 0.4275], ["C", 0.0, 0.0, 0.4275], ["C", 0.1667, 0.3333, 0.4275], ["C", 0.3333, 0.6667, 0.4275], ["C", 0.3333, 0.1667, 0.4275], ["C", 0.5, 0.5, 0.4275], ["C", 0.6667, 0.8333, 0.4275], ["C", 0.5, 1.0, 0.4275], ["C", 0.6667, 0.3333, 0.4275], ["C", 0.8333, 0.6667, 0.4275], ["C", 0.8333, 0.1667, 0.4275], ["Si", 1.0, 0.5, 0.3854], ["Si", 0.1667, 0.8333, 0.3854], ["Si", 0.0, 0.0, 0.3854], ["Si", 0.1667, 0.3333, 0.3854], ["Si", 0.3333, 0.6667, 0.3854], ["Si", 0.3333, 0.1667, 0.3854], ["Si", 0.5, 0.5, 0.3854], ["Si", 0.6667, 0.8333, 0.3854], ["Si", 0.5, 1.0, 0.3854], ["Si", 0.6667, 0.3333, 0.3854], ["Si", 0.8333, 0.6667, 0.3854], ["Si", 0.8333, 0.1667, 0.3854], ["C", 0.1667, 0.6667, 0.3713], ["C", 0.3333, 0.0, 0.3713], ["C", 0.1667, 0.1667, 0.3713], ["C", 0.3333, 0.5, 0.3713], ["C", 0.5, 0.8333, 0.3713], ["C", 0.5, 0.3333, 0.3713], ["C", 0.6667, 0.6667, 0.3713], ["C", 0.8333, 0.0, 0.3713], ["C", 0.6667, 0.1667, 0.3713], ["C", 0.8333, 0.5, 0.3713], ["C", 0.0, 0.8333, 0.3713], ["C", 0.0, 0.3333, 0.3713], ["H", 0.1667, 0.6667, 0.3476], ["H", 0.3333, 0.0, 0.3476], ["H", 0.1667, 0.1667, 0.3476], ["H", 0.3333, 0.5, 0.3476], ["H", 0.5, 0.8333, 0.3476], ["H", 0.5, 0.3333, 0.3476], ["H", 0.6667, 0.6667, 0.3476], ["H", 0.8333, 0.0, 0.3476], ["H", 0.6667, 0.1667, 0.3476], ["H", 0.8333, 0.5, 0.3476], ["H", 0.0, 0.8333, 0.3476], ["H", 0.0, 0.3333, 0.3476], ["Si", 0.993, 0.5028, 0.9997], ["Si", 0.1626, 0.8288, 0.0023], ["Si", 0.9954, 0.9988, 0.9998], ["Si", 0.1636, 0.3313, 0.9977], ["Si", 0.3318, 0.6615, 0.9986], ["Si", 0.3279, 0.1602, 0.9986], ["Si", 0.503, 0.4965, 0.9991], ["Si", 0.6633, 0.8287, 0.9993], ["Si", 0.493, 0.9921, 0.9996], ["Si", 0.6606, 0.3283, 0.0009], ["Si", 0.8334, 0.6676, 0.0029], ["Si", 0.8253, 0.1635, 0.9981], ["C", 0.1662, 0.6635, 0.0141], ["C", 0.3296, 0.9959, 0.014], ["C", 0.1632, 0.1652, 0.0128], ["C", 0.3332, 0.4962, 0.0125], ["C", 0.497, 0.8282, 0.0132], ["C", 0.4945, 0.3278, 0.0135], ["C", 0.6653, 0.6653, 0.0142], ["C", 0.8289, 0.9984, 0.0129], ["C", 0.6612, 0.1618, 0.0136], ["C", 0.8266, 0.4966, 0.0151], ["C", 0.9989, 0.8348, 0.0153], ["C", 0.9949, 0.3322, 0.0117], ["Si", 0.1672, 0.6659, 0.0559], ["Si", 0.3328, 0.9994, 0.0559], ["Si", 0.1662, 0.1667, 0.0552], ["Si", 0.3333, 0.4991, 0.0551], ["Si", 0.4993, 0.8321, 0.0555], ["Si", 0.4984, 0.3322, 0.0557], ["Si", 0.6661, 0.6664, 0.0561], ["Si", 0.8324, 0.9999, 0.0554], ["Si", 0.6659, 0.1657, 0.0557], ["Si", 0.832, 0.4989, 0.0564], ["Si", 0.0, 0.8343, 0.0567], ["Si", 0.9988, 0.333, 0.0549], ["C", 0.1667, 0.5, 0.0699], ["C", 0.3333, 0.8333, 0.0699], ["C", 0.1667, 1.0, 0.0699], ["C", 0.3333, 0.3333, 0.0699], ["C", 0.5, 0.6667, 0.0699], ["C", 0.5, 0.1667, 0.0699], ["C", 0.6667, 0.5, 0.0699], ["C", 0.8333, 0.8333, 0.0699], ["C", 0.6667, 1.0, 0.0699], ["C", 0.8333, 0.3333, 0.0699], ["C", 0.0, 0.6667, 0.0699], ["C", 0.0, 0.1667, 0.0699], ["Si", 0.1667, 0.5, 0.112], ["Si", 0.3333, 0.8333, 0.112], ["Si", 0.1667, 1.0, 0.112], ["Si", 0.3333, 0.3333, 0.112], ["Si", 0.5, 0.6667, 0.112], ["Si", 0.5, 0.1667, 0.112], ["Si", 0.6667, 0.5, 0.112], ["Si", 0.8333, 0.8333, 0.112], ["Si", 0.6667, 1.0, 0.112], ["Si", 0.8333, 0.3333, 0.112], ["Si", 0.0, 0.6667, 0.112], ["Si", 0.0, 0.1667, 0.112], ["C", 0.1667, 0.6667, 0.126], ["C", 0.3333, 0.0, 0.126], ["C", 0.1667, 0.1667, 0.126], ["C", 0.3333, 0.5, 0.126], ["C", 0.5, 0.8333, 0.126], ["C", 0.5, 0.3333, 0.126], ["C", 0.6667, 0.6667, 0.126], ["C", 0.8333, 0.0, 0.126], ["C", 0.6667, 0.1667, 0.126], ["C", 0.8333, 0.5, 0.126], ["C", 0.0, 0.8333, 0.126], ["C", 0.0, 0.3333, 0.126], ["Si", 0.1667, 0.6667, 0.168], ["Si", 0.3333, 0.0, 0.168], ["Si", 0.1667, 0.1667, 0.168], ["Si", 0.3333, 0.5, 0.168], ["Si", 0.5, 0.8333, 0.168], ["Si", 0.5, 0.3333, 0.168], ["Si", 0.6667, 0.6667, 0.168], ["Si", 0.8333, 0.0, 0.168], ["Si", 0.6667, 0.1667, 0.168], ["Si", 0.8333, 0.5, 0.168], ["Si", 0.0, 0.8333, 0.168], ["Si", 0.0, 0.3333, 0.168], ["C", 1.0, 0.5, 0.1818], ["C", 0.1667, 0.8333, 0.1818], ["C", 0.0, 0.0, 0.1818], ["C", 0.1667, 0.3333, 0.1818], ["C", 0.3333, 0.6667, 0.1818], ["C", 0.3333, 0.1667, 0.1818], ["C", 0.5, 0.5, 0.1818], ["C", 0.6667, 0.8333, 0.1818], ["C", 0.5, 1.0, 0.1818], ["C", 0.6667, 0.3333, 0.1818], ["C", 0.8333, 0.6667, 0.1818], ["C", 0.8333, 0.1667, 0.1818], ["Si", 1.0, 0.5, 0.2239], ["Si", 0.1667, 0.8333, 0.2239], ["Si", 0.0, 0.0, 0.2239], ["Si", 0.1667, 0.3333, 0.2239], ["Si", 0.3333, 0.6667, 0.2239], ["Si", 0.3333, 0.1667, 0.2239], ["Si", 0.5, 0.5, 0.2239], ["Si", 0.6667, 0.8333, 0.2239], ["Si", 0.5, 1.0, 0.2239], ["Si", 0.6667, 0.3333, 0.2239], ["Si", 0.8333, 0.6667, 0.2239], ["Si", 0.8333, 0.1667, 0.2239], ["C", 0.1667, 0.6667, 0.2379], ["C", 0.3333, 0.0, 0.2379], ["C", 0.1667, 0.1667, 0.2379], ["C", 0.3333, 0.5, 0.2379], ["C", 0.5, 0.8333, 0.2379], ["C", 0.5, 0.3333, 0.2379], ["C", 0.6667, 0.6667, 0.2379], ["C", 0.8333, 0.0, 0.2379], ["C", 0.6667, 0.1667, 0.2379], ["C", 0.8333, 0.5, 0.2379], ["C", 0.0, 0.8333, 0.2379], ["C", 0.0, 0.3333, 0.2379], ["H", 0.1667, 0.6667, 0.2617], ["H", 0.3333, 0.0, 0.2617], ["H", 0.1667, 0.1667, 0.2617], ["H", 0.3333, 0.5, 0.2617], ["H", 0.5, 0.8333, 0.2617], ["H", 0.5, 0.3333, 0.2617], ["H", 0.6667, 0.6667, 0.2617], ["H", 0.8333, 0.0, 0.2617], ["H", 0.6667, 0.1667, 0.2617], ["H", 0.8333, 0.5, 0.2617], ["H", 0.0, 0.8333, 0.2617], ["H", 0.0, 0.3333, 0.2617], ["B", 0.5635, 0.8144, 0.8737], ["Y", 0.7277, 0.7555, 0.684], ["O", 0.6626, 0.8196, 0.9624], ["Y", 0.544, 0.0953, 0.7644], ["O", 0.1552, 0.39, 0.735], ["Y", 0.6048, 0.1168, 0.8528], ["O", 0.6848, 0.5397, 0.6977], ["O", 0.9184, 0.8829, 0.8053], ["Y", 0.4619, 0.756, 0.8133], ["Y", 0.9556, 0.805, 0.7548], ["O", 0.2148, 0.2842, 0.7995], ["N", 0.8728, 0.1692, 0.6488], ["O", 0.8752, 0.1445, 0.7628], ["O", 0.0226, 0.0454, 0.7539], ["O", 0.6215, 0.8325, 0.902], ["O", 0.3267, 0.515, 0.6863], ["B", 0.0458, 0.4454, 0.837], ["O", 0.9935, 0.1198, 0.689], ["O", 0.558, 0.002, 0.807], ["O", 0.7534, 0.1334, 0.8953], ["B", 0.2369, 0.5479, 0.8777], ["O", 0.2938, 0.9374, 0.7053], ["O", 0.4921, 0.1406, 0.8908], ["O", 0.599, 0.747, 0.8514], ["Y", 0.1495, 0.9827, 0.9352], ["O", 0.2604, 0.6716, 0.7795], ["O", 0.1335, 0.8102, 0.9654], ["O", 0.7978, 0.6451, 0.8292], ["O", 0.4747, 0.4955, 0.7499], ["N", 0.2596, 0.9126, 0.885], ["Y", 0.9606, 0.3822, 0.7522], ["O", 0.6416, 0.0461, 0.7242], ["Y", 0.8131, 0.9902, 0.9323], ["Y", 0.5014, 0.6387, 0.9318], ["B", 0.6488, 0.9215, 0.7214], ["N", 0.9875, 0.5377, 0.9624], ["N", 0.4641, 0.8662, 0.8656], ["O", 0.6438, 0.3371, 0.8391], ["O", 0.2079, 0.6907, 0.7138], ["O", 0.9593, 0.7981, 0.7052], ["B", 0.3202, 0.3727, 0.8202], ["O", 0.8033, 0.1501, 0.961], ["O", 0.173, 0.8326, 0.6483], ["O", 0.9883, 0.0074, 0.645], ["O", 0.1631, 0.4534, 0.853], ["Y", 0.5707, 0.5054, 0.8543], ["O", 0.317, 0.1389, 0.9627], ["B", 0.2283, 0.8252, 0.7253], ["O", 0.6145, 0.5461, 0.9008], ["Y", 0.2653, 0.2544, 0.7495], ["O", 0.8609, 0.6796, 0.9663], ["O", 0.4195, 0.5155, 0.816], ["O", 0.3065, 0.4974, 0.8961], ["O", 0.8307, 0.6743, 0.6463], ["Y", 0.6048, 0.1472, 0.9342], ["O", 0.5151, 0.008, 0.6479], ["O", 0.8991, 0.3879, 0.7059], ["Y", 0.6278, 0.407, 0.74], ["Y", 0.9154, 0.5898, 0.6797], ["Y", 0.1725, 0.2588, 0.8829], ["O", 0.9896, 0.0937, 0.8526], ["O", 0.2875, 0.219, 0.7039], ["Y", 0.3596, 0.6159, 0.7348], ["Y", 0.1307, 0.4923, 0.9365], ["O", 0.4418, 0.222, 0.7631], ["O", 0.74, 0.325, 0.7692], ["N", 0.1899, 0.8369, 0.7552], ["O", 0.9867, 0.9952, 0.9627], ["O", 0.722, 0.6274, 0.7651], ["O", 0.6687, 0.3354, 0.6478], ["O", 0.6701, 0.8344, 0.6457], ["O", 0.8126, 0.3731, 0.9067], ["B", 0.3262, 0.8209, 0.8801], ["O", 0.0017, 0.3102, 0.9028], ["B", 0.5884, 0.6204, 0.7641], ["Y", 0.8173, 0.4626, 0.8102], ["O", 0.5714, 0.2476, 0.7058], ["B", 0.9993, 0.6787, 0.9547], ["B", 0.895, 0.0461, 0.747], ["O", 0.9837, 0.0003, 0.9001], ["Y", 0.0809, 0.3619, 0.6844], ["N", 0.2239, 0.6673, 0.8861], ["B", 0.964, 0.9795, 0.8702], ["Y", 0.4798, 0.3393, 0.6755], ["Y", 0.0373, 0.7082, 0.8774], ["B", 0.8764, 0.7925, 0.8289], ["O", 0.9326, 0.8468, 0.8582], ["O", 0.9664, 0.3356, 0.817], ["O", 0.0052, 0.6021, 0.7736], ["Y", 0.7379, 0.5056, 0.9336], ["O", 0.9845, 0.7004, 0.9226], ["O", 0.0047, 0.5457, 0.8421], ["O", 0.1581, 0.3379, 0.9614], ["O", 0.5576, 0.7249, 0.7721], ["O", 0.3385, 0.6434, 0.6427], ["Y", 0.3743, 0.8175, 0.6754], ["B", 0.1562, 0.7043, 0.7707], ["Y", 0.6928, 0.1817, 0.6801], ["O", 0.0097, 0.4995, 0.6479], ["O", 0.6562, 0.3234, 0.9641], ["B", 0.8603, 0.2779, 0.901], ["O", 0.4847, 0.983, 0.9635], ["N", 0.5451, 0.7953, 0.7071], ["Y", 0.9895, 0.129, 0.8046], ["O", 0.2744, 0.141, 0.8984], ["O", 0.4746, 0.5127, 0.6448], ["O", 0.3239, 0.1596, 0.6462], ["O", 0.5343, 0.5064, 0.963], ["O", 0.2098, 0.376, 0.6436], ["B", 0.9417, 0.0954, 0.6604], ["Y", 0.157, 0.0122, 0.681], ["B", 0.3424, 0.5162, 0.6553], ["O", 0.3316, 0.3137, 0.8468], ["O", 0.7873, 0.9323, 0.7306], ["O", 0.332, 0.6485, 0.9615], ["B", 0.343, 0.0667, 0.8895]]}, "definitions": "The barrier for holes is the channel's valence edge less the insulator's, and that for electrons is the insulator's conduction edge less the channel's. By our own rule, the glass's valence edge passes over one filled level for every 20 anions, which in oxides usually puts it 0.2 to 0.7 eV under the highest, and with nitrogen can put it further. Its conduction edge passes over up to as many empty levels that are spread over fewer than ten atoms.", "run_times": ["r²SCAN and HSE06 on the channel's crystal (8 atoms): 8 s on 16 vCPUs (Intel Xeon).", "melt, quench and vibrations of the glass with PET-MAD, 6 runs (109 atoms): 1,598 to 2,166 s each on 4 vCPUs (AMD EPYC).", "r²SCAN relaxation of the glass in the DFT code, 6 runs (109 atoms): 165 to 963 s each on 16 vCPUs (AMD EPYC, Intel Xeon).", "levels of the glass in the DFT code, once with HSE06 and twice with dielectric-dependent PBE0, 6 runs (109 atoms): 217 to 630 s each on 16 vCPUs (AMD EPYC, Intel Xeon).", "melt and quench of the insulator on the channel with PET-MAD, 10 runs (284 atoms): 657 to 2,037 s each on 16 vCPUs (AMD EPYC, Intel Xeon).", "r²SCAN relaxation of the stack in the DFT code, 10 runs (380 atoms): 227 to 508 s each on 16 vCPUs (AMD EPYC, Intel Xeon)."]}